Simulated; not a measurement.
{"formula": "Y0.75Sc1.25O3", "space_group": "Ia-3", "property": "random alloy", "of": {"alloy": "(Y1-xScx)2O3", "x": 0.625}, "method": {"name": "r²SCAN on a special quasirandom cell of 120 atoms, at 0 K and without the entropy of mixing; the gap is HSE06's without spin–orbit coupling, self-consistent on one k-point, plus what a dense mesh adds in the end members, and with degenerate band edges averaged", "program": "The DFT code, and icet 4.0 for the arrangement", "known_error": "In our tests on crystals other than halides to which it gave 4 to 6 eV, HSE06 missed 14 measured band gaps by 0.4 eV on average, nearly always too narrow, and 28 edges of absorption by as much, either way; in 15 alloys, mostly of tetrahedral semiconductors, its bowing was 0.2 eV off on average."}, "notes": ["The distances are means over each shared site's 6 nearest atoms.", "Y is spread evenly over 2 kinds of site, though real atoms may prefer one.", "The formation energy is relative to hcp Sc (ferromagnetic in r²SCAN, unlike the real metal; the moments lower it by about 40 meV per atom), hcp Y (ferromagnetic in r²SCAN, unlike the real metal; the moments lower it by about 40 meV per atom) and O₂ molecules.", "Our list of phases has no other structure of this formula, so none was compared.", "Coordinates of k are in the reciprocal axes of the conventional cell."], "caution": "Some of these results are doubtful; see the notes after them.", "values": {"band_gap_eV": 5.78, "band_gap_with_spin_orbit_eV": 5.78, "gap_type": null, "valence_top_at": "near k = (0.53, 0, 0)", "conduction_bottom_at": "Γ", "least_direct_gap_eV": 5.81, "end_members_gaps_in_this_structure_eV": {"Y2O3": 5.65, "Sc2O3": 5.69}, "mixing_energy_meV_per_atom": 29.6, "interaction_parameter_eV_per_shared_site": 0.316, "formation_energy_eV_per_atom": -3.833, "density_g_per_cm3": 4.37, "volume_Å3_per_atom": 12.99, "volume_above_vegards_law_percent": 0.1, "mean_nearest_neighbour_distances_Å": {"Y–O": 2.25, "Sc–O": 2.14}}, "structure": {"cell": {"a": 10.13}, "sites": [[{"Y": 0.375, "Sc": 0.625}, "8a", 0, 0, 0], [{"Y": 0.375, "Sc": 0.625}, "24d", 0.2839, 0, 0.25], ["O", "48e", 0.0972, 0.1417, 0.6305]], "relaxed_in": "r²SCAN", "starting_structure": "one between the relaxed Y2O3 and Sc2O3, both begun in the structure of Y2O3, which is a measured one from the Crystallography Open Database"}, "ground_state": {"method": "r²SCAN", "program": "dft", "energy_above_hull_meV_per_atom": 32}, "notes_on_the_results": {"notes": ["The direct and indirect gaps are too close to tell which is the smaller.", "The structure is the supercell's average, in Y2O3's symmetry, and the atoms lie up to 0.19 Å from its sites. A learned potential took the relaxation's first steps, and DFT finished it."]}, "run_times": {"this_property": ["The learned potential PET-MAD, first guess at the structure, which DFT may not use, 2 runs (40 atoms): 11 to 13 s each on 4 vCPUs.", "r²SCAN single point, 5 runs (40 atoms): from 15 s (4×4×4 k-mesh) to 53 s (3×3×3 k-mesh, spin-polarised) on 4 vCPUs, summing to 2.6 min.", "r²SCAN single point (40 atoms, 5×5×5 k-mesh): 6 s on 16 vCPUs (AMD EPYC).", "r²SCAN relaxation, 3 runs: from 12 s (40 atoms, 3×3×3 k-mesh, 4 steps) to 13 min (120 atoms, 2×2×2 k-mesh, 5 steps) on 16 vCPUs, summing to 13 min.", "r²SCAN single point with band energies, 2 runs (40 atoms, 3×3×3 k-mesh): 2 s (bands at 12 k-points) and 3 s (bands at 26 k-points) on one H100 GPU.", "r²SCAN single point with band energies, 2 runs: 11 s (40 atoms, 3×3×3 k-mesh, bands at 25 k-points) and 3.8 min (120 atoms, 1 k-point, bands at 14 k-points) on 16 vCPUs (AMD EPYC).", "r²SCAN single point with band energies, 3 runs (40 atoms): from 16 s (3 k-points, bands at 3 k-points) to 20 s (3×3×3 k-mesh, bands at 2 k-points) on 4 vCPUs (Intel Xeon), summing to 53 s.", "The learned potential PET-MAD, relaxations of the shaken end members, with the choice of their supercell (120 atoms): 32 s on 4 vCPUs (Intel Xeon).", "HSE06 single point with band energies, 4 runs (40 atoms, bands at 3 k-points): from 2.3 min (3×3×3 k-mesh) to 2.9 min (2×2×2 k-mesh) on 16 vCPUs, summing to 11 min.", "icet and the learned potential PET-MAD, search for a special quasirandom structure, and its relaxation to start DFT from (120 atoms): 41 s on 4 vCPUs (Intel Xeon).", "r²SCAN+SOC single point with band energies, 2 runs (40 atoms, 3 k-points, bands at 3 k-points): 90 s to 1.8 min each on 16 vCPUs (Intel Xeon).", "HSE06 single point with unfolded bands (120 atoms, 1 k-point, bands at 3 k-points): 36 min on 16 vCPUs (Intel Xeon).", "Together these used 18 vCPU-hours and 5 s of an H100.", "Its runs, timed or not, include those on its pure end members."]}}